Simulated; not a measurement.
{"material": "amorphous SiO₂/largely crystalline HfO₂ with an oxide layer of Ga, at 3.6×10¹⁴ cations/cm²", "family": "thinner and thicker dipole layers between amorphous silica and largely crystalline hafnia", "design": {"dopant": "Ga", "codopant": null, "share": 50, "cations": 4}, "added_cations_1e14_per_cm2": {"Ga": 3.63}, "method": "Learned potentials made this structure. NEP89 quenched the two films, and PET-MAD relaxed them, and then, with every mass set to 25 u, melted the middle of the stack at 5000 K, held it at 3200 K for 4.5 ps, cooled it to 1400 K in 9 ps and then to 100 K, and relaxed it. r²SCAN at 500 eV (PAW, Γ point, dipole correction) then relaxed it for up to 12 steps, towards 0.12 eV/Å. Atoms tagged 0 stayed where the potentials put them, and those tagged 2 moved as one body. The undoped stacks' and crystalline oxides' values were calculated beforehand in the DFT code, with the same PAW files. A threshold shift is the vacuum step of a blank, which is the same stack with a layer of HfO₂, less this stack's. The blank's layer has as many cations as this one. What HSE06 adds to the blank is taken from a blank with eight. No cell was tested for whether bonds still join the silica to the hafnia.", "check_against_measurements": "At this dose the method failed its check. With La, Al and Y, mean shifts from the blank were 0.165 V off, where predicting no shift gives 0.166, though the three came out in the measured order. From the stack with no layer, which wasn't the check's zero, they were 0.05 V off. The measured values were interpolated or scaled from other doses, and the other elements and quantities are unchecked at this one. No measured shift was compared for Ga.", "limits": "There is no silicon channel, gate metal or fixed charge, and the layer was put at the interface by hand. The potentials have no explicit long-range electrostatics. PET-MAD's energies favour large dipoles more than r²SCAN's do, so it probably exaggerates differences between layers. The slab's free faces can set its gap. The melt's height is fixed by an assumed volume for each oxide, which the added thickness mostly repeats.", "note": "This is one small glass. Its step scatters from glass to glass by 0.6 to 1.2 V, depending on the layer, so only the mean of many is a prediction. A state's shares are as the DFT code divides it among the atoms, and another division would give other shares.", "zero_of_the_shifts": "The blank only adds HfO₂ to HfO₂, which should shift nothing, yet its vacuum step lies 0.21 ± 0.05 V from that of the stack with no layer, for an unknown cause. So the zero of these shifts is unsure by about that much, and those from the blank were mostly more negative than the measured ones.", "threshold_shift_of_all_cells_V": {"mean": 0.1, "standard_error": 0.074, "cells": 126, "mean_from_the_stack_with_no_layer": 0.311}, "r2SCAN": {"vacuum_step_hafnia_less_silica_eV": -1.124, "slab_gap_eV": 4.321, "highest_filled_state_shares": {"O": 0.94, "Si": 0.0, "Hf": 0.05, "Ga": 0.01}, "lowest_empty_state_shares": {"O": 0.45, "Si": 0.01, "Hf": 0.46, "Ga": 0.08}, "threshold_shift_V": -0.267, "largest_force_left_eV_per_angstrom": 0.115, "dopants": {"Ga": {"effective_coordination_number": 4.3, "oxygen_bond_angstrom": 1.9, "share_of_its_oxygens_on_Si": 0.19, "share_of_its_oxygens_on_Hf": 0.94}}, "Si_O_Si_bridges": 42, "oxygens_on_one_Si": 12, "O_O_bonds": 0}, "structure_from_the_learned_potentials": {"cell_angstrom": [10.5, 10.5, 28.0], "elements": "O O O O O O O O O O Si O O Si O Si O Si Si Si O O Si O Si Si O O O O O O O O O Si Si Si Si O O O O Si Si Si Si O O O O O O Si O Si Si Si O Si Si O O O Si O O O O O O O O O Hf O O Hf O O O O Hf Hf O Hf Hf O O O O O O O Hf Hf Hf O O O Hf O O O O Hf O O O O O Hf Hf O O O O Hf O O O Hf Hf O O Hf Hf O O O Hf O Hf O O Hf Hf O Hf O Hf O O O O O Ga O Ga Ga O O O Ga", "tags": "1111110101100110011011001100011111101000000011001010110101000101010000002122121222221111211211111221122111122212122222112121221122222111112122111111111111", "positions_angstrom": [[2.037, 4.487, 11.085], [1.423, 7.038, 11.116], [8.833, 9.839, 10.472], [2.002, 0.339, 12.943], [9.99, 3.939, 10.409], [0.852, 2.284, 11.698], [4.453, 9.65, 6.859], [9.838, 0.459, 12.556], [8.537, 1.467, 6.41], [9.307, 6.367, 11.149], [2.647, 5.963, 11.344], [7.376, 3.233, 5.097], [0.946, 4.693, 7.099], [5.132, 4.158, 15.724], [5.893, 0.096, 10.656], [6.876, 3.673, 9.021], [5.668, 2.308, 6.622], [5.902, 9.34, 11.669], [0.915, 0.638, 11.88], [7.638, 4.477, 6.138], [7.527, 4.7, 10.083], [6.974, 2.124, 9.499], [7.037, 1.801, 5.883], [3.736, 7.984, 8.918], [6.444, 1.17, 18.039], [10.113, 10.166, 9.573], [4.227, 7.091, 6.511], [0.634, 2.072, 6.691], [2.06, 8.692, 6.993], [9.865, 9.003, 16.791], [4.928, 5.237, 14.525], [3.965, 6.026, 10.416], [4.254, 7.848, 14.63], [4.99, 0.601, 17.51], [9.941, 8.43, 12.454], [10.15, 5.696, 7.123], [0.041, 6.975, 12.028], [1.544, 3.213, 7.429], [5.978, 0.838, 9.27], [6.539, 0.26, 5.506], [0.088, 8.867, 8.825], [5.784, 6.479, 8.488], [7.687, 3.846, 7.636], [4.573, 2.698, 7.748], [3.812, 6.376, 14.278], [4.881, 7.129, 9.686], [0.469, 8.68, 7.243], [9.09, 5.178, 5.998], [5.781, 7.974, 10.745], [5.279, 3.87, 8.663], [4.672, 9.548, 12.624], [10.352, 9.984, 6.467], [0.943, 10.498, 10.438], [8.909, 9.606, 12.067], [9.738, 0.863, 8.598], [1.007, 3.424, 10.491], [5.798, 6.813, 6.881], [9.069, 5.22, 10.063], [4.536, 1.378, 8.704], [9.944, 0.983, 6.997], [3.575, 8.362, 7.329], [4.074, 2.967, 15.882], [6.461, 5.6, 6.052], [3.211, 6.174, 12.815], [6.073, 9.755, 6.722], [7.369, 9.393, 12.492], [9.519, 5.755, 8.616], [6.605, 8.215, 6.57], [3.15, 3.108, 7.088], [6.627, 10.364, 8.138], [1.504, 2.949, 9.016], [10.481, 7.232, 6.726], [4.656, 1.342, 21.085], [1.216, 2.495, 17.248], [1.154, 8.063, 22.475], [1.151, 9.317, 20.892], [10.197, 0.969, 15.343], [6.403, 5.479, 21.374], [4.426, 7.705, 17.678], [1.156, 6.592, 21.087], [6.402, 4.104, 22.845], [8.15, 9.319, 20.892], [9.903, 5.481, 21.375], [4.656, 2.812, 22.476], [3.32, 0.28, 15.493], [1.179, 3.884, 18.75], [9.956, 1.418, 17.5], [9.972, 5.137, 19.25], [8.153, 6.595, 21.085], [0.421, 6.047, 13.262], [2.845, 5.334, 19.207], [1.157, 4.066, 20.895], [6.4, 8.098, 19.256], [6.438, 0.082, 19.309], [2.857, 6.258, 17.405], [0.903, 9.177, 18.707], [10.44, 2.297, 13.915], [2.905, 1.664, 22.902], [2.903, 4.105, 22.853], [2.606, 5.991, 15.324], [8.374, 4.022, 18.776], [9.899, 1.666, 22.902], [2.905, 6.916, 22.903], [9.802, 10.497, 19.159], [9.533, 6.009, 15.671], [6.238, 6.664, 17.878], [7.854, 0.627, 17.425], [6.403, 9.356, 22.85], [8.154, 1.347, 21.076], [4.654, 6.594, 21.083], [2.885, 10.091, 19.218], [9.901, 0.23, 21.375], [3.055, 1.613, 16.929], [6.402, 6.913, 22.902], [9.903, 6.915, 22.901], [4.66, 9.318, 20.89], [4.651, 4.067, 20.894], [2.903, 0.23, 21.375], [1.253, 0.09, 17.263], [6.412, 2.714, 18.518], [1.153, 1.342, 21.092], [4.689, 9.372, 18.789], [4.655, 8.063, 22.474], [9.621, 7.826, 18.867], [2.904, 9.356, 22.844], [8.153, 2.814, 22.471], [3.244, 9.536, 14.055], [3.328, 2.828, 18.631], [8.154, 4.071, 20.889], [6.408, 1.662, 22.899], [8.153, 8.064, 22.476], [9.902, 4.107, 22.846], [6.406, 0.227, 21.374], [1.726, 7.755, 17.718], [6.304, 5.163, 19.307], [0.75, 5.14, 14.979], [8.145, 9.198, 18.665], [9.963, 2.626, 19.134], [1.154, 2.815, 22.479], [1.49, 8.722, 14.579], [2.904, 5.477, 21.379], [9.898, 9.357, 22.847], [8.954, 3.156, 16.974], [6.644, 3.696, 15.563], [7.524, 7.995, 17.049], [1.211, 5.066, 17.103], [4.819, 3.861, 18.959], [1.432, 3.34, 14.45], [8.302, 4.428, 15.76], [9.277, 7.197, 17.035], [4.846, 5.077, 17.147], [9.347, 3.812, 14.303], [7.873, 5.478, 17.393], [0.555, 9.77, 15.642]]}, "structure_after_r2SCAN": {"cell_angstrom": [10.5, 10.5, 28.0], "elements": "O O O O O O O O O O Si O O Si O Si O Si Si Si O O Si O Si Si O O O O O O O O O Si Si Si Si O O O O Si Si Si Si O O O O O O Si O Si Si Si O Si Si O O O Si O O O O O O O O O Hf O O Hf O O O O Hf Hf O Hf Hf O O O O O O O Hf Hf Hf O O O Hf O O O O Hf O O O O O Hf Hf O O O O Hf O O O Hf Hf O O Hf Hf O O O Hf O Hf O O Hf Hf O Hf O Hf O O O O O Ga O Ga Ga O O O Ga", "tags": "1111110101100110011011001100011111101000000011001010110101000101010000002122121222221111211211111221122111122212122222112121221122222111112122111111111111", "positions_angstrom": [[1.968, 4.534, 11.016], [1.491, 7.045, 11.553], [8.865, 9.799, 10.525], [1.882, 0.332, 13.102], [9.952, 3.846, 10.35], [0.905, 2.266, 11.68], [4.453, 9.65, 6.859], [9.814, 0.426, 12.626], [8.537, 1.467, 6.41], [9.428, 6.254, 11.211], [2.667, 5.891, 11.54], [7.376, 3.233, 5.097], [0.946, 4.693, 7.099], [5.048, 3.874, 16.046], [5.841, 0.116, 10.672], [6.876, 3.673, 9.021], [5.668, 2.308, 6.622], [5.855, 9.359, 11.693], [0.898, 0.656, 11.927], [7.638, 4.477, 6.138], [7.535, 4.707, 10.077], [6.976, 2.121, 9.491], [7.037, 1.801, 5.883], [3.736, 7.984, 8.918], [6.336, 0.708, 18.4], [10.116, 10.162, 9.593], [4.227, 7.091, 6.511], [0.634, 2.072, 6.691], [2.06, 8.692, 6.993], [9.925, 8.57, 17.099], [4.816, 5.064, 14.958], [3.966, 6.142, 10.607], [4.085, 7.654, 14.594], [4.878, 0.157, 17.853], [9.821, 8.329, 12.594], [10.15, 5.696, 7.123], [0.008, 6.869, 12.279], [1.544, 3.213, 7.429], [5.978, 0.838, 9.27], [6.539, 0.26, 5.506], [0.088, 8.867, 8.825], [5.784, 6.479, 8.488], [7.687, 3.846, 7.636], [4.573, 2.698, 7.748], [3.682, 6.128, 14.5], [4.876, 7.142, 9.713], [0.469, 8.68, 7.243], [9.09, 5.178, 5.998], [5.796, 8.02, 10.724], [5.279, 3.87, 8.663], [4.62, 9.503, 12.673], [10.352, 9.984, 6.467], [0.926, 10.458, 10.508], [8.884, 9.556, 12.124], [9.738, 0.863, 8.598], [0.986, 3.397, 10.486], [5.798, 6.813, 6.881], [9.096, 5.183, 10.069], [4.536, 1.378, 8.704], [9.944, 0.983, 6.997], [3.575, 8.362, 7.329], [3.989, 2.672, 16.176], [6.461, 5.6, 6.052], [3.182, 5.655, 13.042], [6.073, 9.755, 6.722], [7.324, 9.424, 12.51], [9.519, 5.755, 8.616], [6.605, 8.215, 6.57], [3.15, 3.108, 7.088], [6.627, 10.364, 8.138], [1.504, 2.949, 9.016], [10.481, 7.232, 6.726], [4.563, 0.865, 21.466], [1.135, 2.095, 17.593], [1.061, 7.586, 22.856], [1.058, 8.84, 21.273], [10.177, 0.609, 15.686], [6.31, 5.002, 21.756], [4.385, 7.283, 17.987], [1.063, 6.114, 21.468], [6.309, 3.627, 23.226], [8.057, 8.842, 21.273], [9.811, 5.003, 21.756], [4.563, 2.334, 22.858], [3.236, 0.04, 15.66], [1.093, 3.496, 19.083], [9.887, 0.998, 17.85], [9.894, 4.697, 19.607], [8.06, 6.117, 21.466], [0.232, 5.893, 13.532], [2.747, 4.891, 19.555], [1.064, 3.589, 21.276], [6.311, 7.649, 19.646], [6.31, -0.363, 19.679], [2.796, 5.814, 17.726], [0.851, 8.77, 19.058], [10.43, 1.914, 14.26], [2.813, 1.187, 23.283], [2.81, 3.628, 23.234], [2.466, 5.83, 15.583], [8.295, 3.573, 19.144], [9.806, 1.188, 23.283], [2.813, 6.438, 23.284], [9.73, 10.065, 19.516], [9.476, 5.602, 16.05], [6.182, 6.237, 18.26], [7.758, 0.165, 17.819], [6.31, 8.878, 23.231], [8.061, 0.87, 21.457], [4.561, 6.117, 21.464], [2.8, 9.634, 19.616], [9.808, -0.248, 21.757], [2.996, 1.274, 17.201], [6.31, 6.436, 23.283], [9.811, 6.438, 23.282], [4.567, 8.841, 21.271], [4.558, 3.59, 21.275], [2.81, -0.248, 21.756], [1.263, -0.324, 17.596], [6.322, 2.254, 18.879], [1.06, 0.865, 21.473], [4.583, 8.915, 19.156], [4.562, 7.586, 22.856], [9.563, 7.423, 19.212], [2.811, 8.879, 23.225], [8.061, 2.336, 22.852], [3.154, 9.412, 14.12], [3.282, 2.404, 18.94], [8.061, 3.594, 21.27], [6.315, 1.185, 23.28], [8.06, 7.587, 22.857], [9.809, 3.63, 23.227], [6.313, -0.25, 21.755], [1.724, 7.314, 18.176], [6.209, 4.714, 19.684], [0.664, 4.861, 15.199], [8.056, 8.769, 19.08], [9.885, 2.193, 19.477], [1.061, 2.338, 22.86], [1.419, 8.582, 14.649], [2.812, 5.0, 21.76], [9.806, 8.879, 23.228], [8.822, 2.695, 17.331], [6.557, 3.422, 15.835], [7.486, 7.586, 17.448], [1.183, 4.642, 17.376], [4.753, 3.419, 19.334], [1.383, 3.07, 14.692], [8.25, 4.022, 16.128], [9.239, 6.828, 17.38], [4.776, 4.685, 17.524], [9.321, 3.418, 14.682], [7.799, 5.035, 17.775], [0.583, 9.404, 15.962]]}, "run_times": ["melt and quench of 2 cells with the learned potential PET-MAD, 64 runs (154 atoms): 1,950 to 4,652 s each on 4 vCPUs (AMD EPYC, Intel Xeon).", "r²SCAN relaxation, 128 runs (154 atoms): 86 to 663 s each on 16 vCPUs (AMD EPYC, Intel Xeon).", "HSE06 single point, 4 runs (154 atoms): 330 to 685 s each on 16 vCPUs (AMD EPYC, Intel Xeon)."]}